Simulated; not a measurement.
{"formula": "CaYb2O4", "space_group": "Pnma", "property": "refractive index and optical absorption", "method": {"name": "r²SCAN by independent particles, moved to HSE06's gap, without excitons, local fields, phonons or spin–orbit coupling", "program": "dft", "known_error": "We have no test on compounds of ytterbium, and in our tests on 54 other crystals with direct gaps over 1.2 eV, it missed the refractive index measured below the gap by 3% on average."}, "notes": ["Spin–orbit coupling, which is left out, splits a partly filled f shell, and may change the gap and this spectrum markedly.", "The onsets share the error of HSE06's gap. We have no test on such magnets, and in our tests on 44 magnetic insulators of 3d metals HSE06 missed the measured gap by 0.7 eV on average.", "The remaining notes are on the crystal's structure and ground state.", "r²SCAN binds trivalent Yb too weakly, by about 0.6 eV for each Yb atom beyond its usual error, and divalent YbCl₂ by 0.4, in our tests against measurement. It also puts Yb's filled 4f levels too high, which narrows the gap of a compound of divalent Yb or closes it.", "Beside the open 4f shell of trivalent Ce, Eu or Yb, the gap in r²SCAN usually opens at the 4f levels, and was 4 to 8 times too narrow in our tests on five oxides.", "With spin–orbit coupling a gap in r²SCAN is usually too narrow, so it needn't be nearer the real one than the gap without.", "r²SCAN can choose the wrong magnetic order, or give one to a crystal that really has none."], "caution": "Some of these results are doubtful; see the notes after them.", "values": {"refractive_index_at_long_wavelengths": 1.86, "electronic_permittivity": 3.46, "refractive_index_at_589_nm": 1.88, "refractive_index_at_589_nm_by_polarisation": {"along a": 1.86, "along b": 1.89, "along c": 1.89}, "birefringence_at_long_wavelengths": 0.029, "birefringence_at_589_nm": 0.03, "abbe_number": 52, "onset_of_direct_absorption_at_1_per_μm_eV": 4.76, "onset_above_band_gap_eV": 0.19, "onset_of_direct_absorption_at_10_per_μm_eV": 4.87, "direct_absorption_at_589_nm_per_μm": 0, "efficiency_of_an_ideal_solar_cell_0.5_μm_thick_by_direct_absorption_percent": 0.0}, "structure": {"cell": {"a": 9.685, "b": 3.311, "c": 11.54}, "sites": [["Ca", "4c", 0.2458, 0.25, 0.1474], ["Yb", "4c", 0.082, 0.25, 0.3878], ["Yb", "4c", 0.0749, 0.25, 0.8886], ["O", "4c", 0.0753, 0.25, 0.5815], ["O", "4c", 0.2835, 0.25, 0.816], ["O", "4c", 0.3648, 0.25, 0.518], ["O", "4c", 0.5011, 0.25, 0.2891]], "relaxed_in": "r²SCAN", "starting_structure": "a measured one from the Crystallography Open Database"}, "ground_state": {"method": "r²SCAN", "program": "dft", "energy_above_hull_meV_per_atom": 40, "magnetic_order": "ferromagnetic", "kind_of_order_is_decided_in_this_method": false}, "notes_on_the_results": {"notes": ["The shift to HSE06's gap, of 4.07 eV, is probably set by d or f levels. It would then be false for the other transitions, and this spectrum far from the real one.", "Every transition is moved up by 4.07 eV, which makes the least direct gap 4.67 eV, as in HSE06. The band gap in HSE06 is 4.57 eV, and without phonons nothing is absorbed between the two.", "The transition across r²SCAN's least direct gap, at Γ, is forbidden or nearly so: its Kane energy 2|p|²/m is under 0.01 eV. No transition at that point up to 3.0 eV higher has a mean Kane energy of 1 eV.", "The polarisations' onsets lie close together: their spread, from where one reaches 1 per μm to where all do, is 0.04 eV.", "Up to 12 eV, the mean ε₂, smoothed by 0.1 eV, has peaks of 1.3 at 5.1 eV and 0.82 at 7.4 eV.", "The shift exceeds the gap that it corrects, so the strength of the absorption near the edge is uncertain. Where that absorption is strong, the index is uncertain too, even at long wavelengths. In a magnet one shift for all transitions is crude, and those within an ion's own shell, which colour many such crystals, are missing. r²SCAN misplaces the f levels of Yb, so the transitions from or to them are unreliable.", "The remaining notes are on the crystal's structure and ground state.", "The magnetic order is undecided, since the lowest states are too close to rank with confidence.", "The ground state's band edges weren't searched for again with spin–orbit coupling, so its gap with that may be too wide."]}, "run_times": {"this_property": ["HSE06 single point with band energies (28 atoms, 24 k-points, bands at 5 k-points, spin-polarised): 29 min on 16 vCPUs (AMD EPYC).", "r²SCAN single point with independent-particle optics (28 atoms, 96 k-points, 141 empty bands, k·p interpolation between the k-points, spin-polarised): 28 min on 16 vCPUs (AMD EPYC).", "r²SCAN single point with independent-particle optics (28 atoms, 96 k-points, 1 k-point for the optics, 96 empty bands, spin-polarised): 5.5 min on 32 vCPUs (AMD EPYC).", "r²SCAN single point with independent-particle optics, with its SCF unconverged (28 atoms, 96 k-points, 1 k-point for the optics, 96 empty bands, spin-polarised): 6.5 min on 16 vCPUs (AMD EPYC).", "Together these used 20 vCPU-hours."]}}